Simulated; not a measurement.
{"material": "amorphous SiO₂/largely crystalline HfO₂ with an oxide layer of 75% Nb and 25% La", "family": "dipole layers between amorphous silica and largely crystalline hafnia", "design": {"dopant": "Nb", "codopant": "La", "share": 25}, "added_cations_1e14_per_cm2": {"La": 1.81, "Nb": 5.44}, "method": "Learned potentials made this structure. NEP89 quenched the two films, and PET-MAD relaxed them, and then, with every mass set to 25 u, melted the middle of the stack at 5000 K, held it at 3200 K for 4.5 ps, cooled it to 1400 K in 9 ps and then to 100 K, and relaxed it. r²SCAN at 500 eV (PAW, Γ point, dipole correction) then relaxed it for up to 12 steps, towards 0.12 eV/Å. Atoms tagged 0 stayed where the potentials put them, and those tagged 2 moved as one body. The undoped stacks' and crystalline oxides' values were calculated beforehand in the DFT code, with the same PAW files. A threshold shift is the vacuum step of a blank, which is the same stack with a layer of HfO₂, less this stack's.", "check_against_measurements": "This method missed its check: for six elements, differences between mean shifts were 0.32 V off, where 0.25 was allowed and predicting no change gives 0.44. That supports a large change's direction, and not its size. The other quantities are unchecked. No measured shift was compared for Nb.", "limits": "There is no silicon channel, gate metal or fixed charge, and the layer was put at the interface by hand. The potentials have no explicit long-range electrostatics. PET-MAD's energies favour large dipoles more than r²SCAN's do, so it probably exaggerates differences between layers. The slab's free faces can set its gap. The melt's height is fixed by an assumed volume for each oxide, which the added thickness mostly repeats.", "note": "This is one small glass. Its step scatters from glass to glass by 0.6 to 1.2 V, depending on the layer, so only the mean of many is a prediction. A state's shares are as the DFT code divides it among the atoms, and another division would give other shares.", "zero_of_the_shifts": "The blank only adds HfO₂ to HfO₂, which should shift nothing, yet its vacuum step lies 0.26 ± 0.05 V from that of the stack with no layer, for an unknown cause. So the zero of these shifts is unsure by about that much, and those from the blank were mostly more negative than the measured ones. This layer's mean shift is negative from the blank and positive from the stack with no layer, so the calculation doesn't show which way it moves a threshold.", "threshold_shift_of_all_cells_V": {"mean": -0.256, "standard_error": 0.071, "cells": 127, "mean_from_the_stack_with_no_layer": 0.009}, "r2SCAN": {"vacuum_step_hafnia_less_silica_eV": -1.845, "slab_gap_eV": 3.11, "highest_filled_state_shares": {"O": 0.95, "Si": 0.05, "Hf": 0.0, "Nb": 0.0, "La": 0.0}, "lowest_empty_state_shares": {"O": 0.35, "Si": 0.0, "Hf": 0.1, "Nb": 0.55, "La": 0.0}, "threshold_shift_V": 0.321, "largest_force_left_eV_per_angstrom": 0.074, "dopants": {"La": {"effective_coordination_number": 5.8, "oxygen_bond_angstrom": 2.443, "share_of_its_oxygens_on_Si": 0.25, "share_of_its_oxygens_on_Hf": 0.58}, "Nb": {"effective_coordination_number": 4.61, "oxygen_bond_angstrom": 1.916, "share_of_its_oxygens_on_Si": 0.25, "share_of_its_oxygens_on_Hf": 0.61}}, "Si_O_Si_bridges": 44, "oxygens_on_one_Si": 9, "O_O_bonds": 0}, "structure_from_the_learned_potentials": {"cell_angstrom": [10.5, 10.5, 30.0], "elements": "O Si Si O O O Si O O O O Si O Si Si O Si Si O O O Si Si O O O O O O O O O Si O O O Si Si O O O Si O O O O Si O Si O Si O O O O Si O O Si Si O O Si Si O O Si O Si O O O Hf O O Hf O O Hf O O O Hf Hf Hf O O Hf O O Hf O O Hf O O O Hf O O O O O O Hf Hf O O O O O O O O O O O Hf Hf O O O O O O Hf Hf O O Hf O O Hf Hf Hf O O O O Hf O Hf Hf Hf O O O O O O O O O O O O Nb O O O Nb La O Nb O Nb O Nb Nb La", "tags": "11011110011110101111101110110111100101000000001100000110011111001001000012212211222112212211122211111112211121121222122111212212221122222111122111111111111111111111111111", "positions_angstrom": [[1.162, 2.279, 9.685], [1.934, 8.239, 9.536], [0.545, 3.571, 8.962], [0.908, 2.661, 12.305], [0.266, 4.698, 10.138], [7.998, 2.567, 12.042], [4.598, 2.11, 11.618], [4.433, 6.752, 5.375], [5.133, 9.379, 5.871], [7.198, 9.906, 9.788], [4.86, 5.506, 9.608], [8.122, 6.677, 11.496], [0.184, 9.107, 16.367], [8.955, 9.348, 7.012], [2.625, 7.4, 13.352], [5.259, 4.156, 5.431], [6.299, 9.084, 12.576], [5.032, 7.844, 15.116], [7.433, 4.553, 16.518], [5.328, 1.464, 10.318], [7.551, 5.262, 12.134], [8.358, 6.497, 8.265], [3.38, 9.931, 11.75], [5.562, 3.291, 12.204], [3.222, 2.802, 11.119], [4.256, 7.725, 7.812], [8.564, 6.56, 9.896], [9.57, 7.008, 12.141], [6.817, 6.023, 8.189], [1.266, 7.286, 14.26], [7.124, 7.862, 11.885], [3.946, 7.071, 14.18], [6.262, 0.692, 9.31], [9.848, 2.943, 7.988], [9.446, 10.3, 8.226], [2.587, 9.007, 12.961], [4.066, 5.213, 5.809], [1.817, 1.982, 11.146], [5.896, 3.523, 7.841], [5.955, 1.586, 5.916], [10.474, 4.151, 5.698], [6.244, 3.152, 6.296], [1.408, 8.662, 8.049], [2.59, 8.597, 5.808], [10.284, 9.016, 6.086], [8.441, 7.936, 7.586], [7.021, 3.796, 11.649], [9.267, 0.561, 10.9], [6.064, 0.06, 6.53], [7.864, 3.404, 6.109], [1.165, 8.214, 6.516], [2.559, 4.74, 5.362], [1.379, 4.453, 7.865], [7.618, 1.569, 8.954], [1.945, 0.426, 11.522], [1.242, 4.994, 6.313], [0.971, 6.608, 6.344], [2.51, 6.684, 9.368], [8.448, 1.021, 12.272], [8.561, 0.316, 9.467], [4.893, 9.14, 11.801], [6.986, 4.015, 10.05], [9.262, 3.897, 6.773], [3.867, 6.323, 8.602], [3.022, 9.189, 10.243], [5.434, 0.229, 8.029], [4.122, 8.143, 6.214], [0.691, 7.896, 10.523], [6.134, 4.733, 8.903], [9.126, 5.378, 7.415], [7.634, 10.082, 6.372], [3.843, 5.244, 7.408], [4.056, 2.368, 19.261], [5.594, 7.716, 22.822], [5.592, 10.44, 22.628], [0.239, 2.386, 19.297], [9.093, 7.716, 22.82], [7.345, 5.23, 24.583], [1.959, 4.237, 17.089], [2.072, 5.628, 18.662], [9.096, 10.439, 22.629], [0.343, 2.789, 24.633], [9.093, 3.937, 24.21], [9.128, 5.052, 20.508], [8.798, 3.158, 16.752], [3.842, 5.23, 24.583], [9.091, 2.465, 22.82], [5.69, 5.07, 17.151], [3.842, 8.038, 24.635], [7.343, 2.788, 24.638], [9.196, 10.14, 20.579], [7.434, 9.01, 20.742], [8.881, 6.342, 18.936], [9.095, 9.186, 24.212], [0.344, 8.038, 24.635], [0.344, 10.481, 24.586], [2.404, 6.452, 12.064], [2.166, 4.941, 20.545], [5.864, 6.249, 18.814], [5.741, 1.18, 19.343], [2.172, 3.058, 18.947], [7.453, 1.072, 21.029], [1.773, 3.822, 15.028], [0.342, 5.231, 24.583], [2.094, 3.936, 24.21], [7.35, 7.609, 19.266], [3.832, 6.257, 20.991], [5.848, 9.003, 18.674], [7.343, 10.479, 24.586], [3.904, 3.8, 20.704], [4.154, 0.825, 12.486], [9.095, 5.19, 22.626], [8.986, 3.595, 18.892], [2.094, 10.439, 22.628], [5.594, 5.19, 22.627], [5.594, 2.465, 22.823], [7.301, 6.398, 20.968], [5.594, 3.937, 24.21], [7.343, 6.601, 23.11], [9.032, 1.101, 19.136], [9.225, 1.073, 16.299], [0.369, 9.012, 20.516], [2.094, 2.464, 22.82], [7.357, 3.835, 20.764], [3.844, 2.789, 24.636], [3.843, 1.35, 23.111], [5.52, 5.097, 20.544], [7.344, 8.038, 24.637], [2.092, 5.19, 22.627], [2.094, 9.186, 24.211], [0.415, 1.067, 20.974], [3.915, 9.268, 20.305], [0.342, 6.6, 23.109], [5.594, 9.186, 24.212], [0.342, 1.35, 23.11], [2.093, 7.716, 22.819], [3.843, 10.48, 24.586], [8.919, 9.072, 18.561], [2.343, 8.718, 18.541], [2.027, 10.136, 20.378], [0.633, 5.744, 16.536], [7.342, 1.35, 23.112], [3.843, 6.601, 23.109], [5.699, 10.129, 20.576], [5.696, 3.674, 18.942], [3.955, 4.062, 16.996], [3.597, 1.183, 20.87], [9.612, 3.763, 14.918], [0.375, 6.269, 20.889], [0.346, 5.087, 12.96], [9.522, 1.0, 13.466], [7.279, 2.148, 17.583], [6.026, 8.698, 14.161], [1.264, 1.095, 14.78], [3.616, 0.593, 18.065], [0.318, 3.017, 17.296], [0.603, 2.662, 14.149], [5.668, 6.701, 16.037], [4.245, 8.845, 16.186], [7.23, 10.458, 12.57], [9.941, 10.371, 17.45], [0.475, 7.319, 18.461], [9.079, 6.873, 14.891], [0.632, 6.106, 11.368], [0.915, 0.455, 18.54], [7.331, 2.367, 19.433], [0.336, 3.817, 20.681], [10.419, 5.802, 14.745], [4.017, 9.327, 18.014], [0.362, 9.653, 13.984]]}, "structure_after_r2SCAN": {"cell_angstrom": [10.5, 10.5, 30.0], "elements": "O Si Si O O O Si O O O O Si O Si Si O Si Si O O O Si Si O O O O O O O O O Si O O O Si Si O O O Si O O O O Si O Si O Si O O O O Si O O Si Si O O Si Si O O Si O Si O O O Hf O O Hf O O Hf O O O Hf Hf Hf O O Hf O O Hf O O Hf O O O Hf O O O O O O Hf Hf O O O O O O O O O O O Hf Hf O O O O O O Hf Hf O O Hf O O Hf Hf Hf O O O O Hf O Hf Hf Hf O O O O O O O O O O O O Nb O O O Nb La O Nb O Nb O Nb Nb La", "tags": "11011110011110101111101110110111100101000000001100000110011111001001000012212211222112212211122211111112211121121222122111212212221122222111122111111111111111111111111111", "positions_angstrom": [[1.214, 2.282, 9.64], [1.978, 8.265, 9.527], [0.545, 3.571, 8.962], [1.032, 2.655, 12.267], [0.293, 4.685, 10.148], [8.084, 2.628, 12.043], [4.661, 2.129, 11.617], [4.433, 6.752, 5.375], [5.133, 9.379, 5.871], [7.228, 9.931, 9.795], [4.858, 5.507, 9.609], [8.22, 6.678, 11.477], [0.438, 9.153, 16.309], [8.955, 9.348, 7.012], [2.775, 7.438, 13.271], [5.259, 4.156, 5.431], [6.434, 9.136, 12.52], [5.212, 7.84, 15.033], [7.744, 4.638, 16.474], [5.378, 1.473, 10.322], [7.583, 5.298, 12.125], [8.358, 6.497, 8.265], [3.487, 9.954, 11.692], [5.627, 3.297, 12.223], [3.306, 2.827, 11.066], [4.256, 7.725, 7.812], [8.615, 6.559, 9.879], [9.684, 6.92, 12.126], [6.817, 6.023, 8.189], [1.435, 7.311, 14.198], [7.294, 7.925, 11.855], [4.097, 7.116, 14.1], [6.284, 0.696, 9.295], [9.848, 2.943, 7.988], [9.446, 10.3, 8.226], [2.697, 9.041, 12.899], [4.066, 5.213, 5.809], [1.91, 1.992, 11.074], [5.896, 3.523, 7.841], [5.955, 1.586, 5.916], [10.474, 4.151, 5.698], [6.244, 3.152, 6.296], [1.408, 8.662, 8.049], [2.59, 8.597, 5.808], [10.284, 9.016, 6.086], [8.441, 7.936, 7.586], [7.069, 3.826, 11.646], [9.326, 0.636, 10.851], [6.064, 0.06, 6.53], [7.864, 3.404, 6.109], [1.165, 8.214, 6.516], [2.559, 4.74, 5.362], [1.379, 4.453, 7.865], [7.624, 1.583, 8.914], [2.062, 0.433, 11.404], [1.242, 4.994, 6.313], [0.971, 6.608, 6.344], [2.487, 6.676, 9.352], [8.553, 1.086, 12.248], [8.576, 0.352, 9.45], [5.023, 9.203, 11.756], [6.998, 4.024, 10.049], [9.262, 3.897, 6.773], [3.867, 6.323, 8.602], [3.132, 9.158, 10.202], [5.434, 0.229, 8.029], [4.122, 8.143, 6.214], [0.761, 7.958, 10.563], [6.134, 4.733, 8.903], [9.126, 5.378, 7.415], [7.634, 10.082, 6.372], [3.843, 5.244, 7.408], [4.355, 2.471, 19.122], [5.905, 7.803, 22.723], [5.904, 10.526, 22.529], [0.539, 2.463, 19.246], [9.405, 7.802, 22.721], [7.657, 5.316, 24.484], [2.235, 4.23, 16.989], [2.369, 5.682, 18.537], [9.407, 10.526, 22.53], [0.654, 2.876, 24.534], [9.405, 4.024, 24.111], [9.446, 5.142, 20.414], [9.067, 3.204, 16.696], [4.154, 5.317, 24.484], [9.403, 2.552, 22.721], [5.975, 5.082, 17.068], [4.154, 8.125, 24.536], [7.654, 2.875, 24.539], [9.517, 10.202, 20.486], [7.755, 9.082, 20.656], [9.2, 6.419, 18.842], [9.406, 9.273, 24.113], [0.656, 8.125, 24.536], [0.656, 10.567, 24.486], [2.567, 6.492, 11.986], [2.464, 5.031, 20.434], [6.189, 6.321, 18.688], [6.027, 1.288, 19.326], [2.443, 3.127, 18.874], [7.787, 1.148, 20.934], [2.046, 3.709, 14.966], [0.654, 5.317, 24.484], [2.406, 4.023, 24.111], [7.672, 7.691, 19.16], [4.146, 6.355, 20.887], [6.168, 9.096, 18.59], [7.655, 10.566, 24.486], [4.208, 3.9, 20.575], [4.206, 0.851, 12.485], [9.407, 5.276, 22.527], [9.289, 3.671, 18.833], [2.406, 10.526, 22.529], [5.906, 5.277, 22.528], [5.906, 2.552, 22.724], [7.607, 6.489, 20.865], [5.906, 4.023, 24.111], [7.654, 6.688, 23.01], [9.344, 1.169, 19.032], [9.487, 1.124, 16.203], [0.682, 9.096, 20.453], [2.406, 2.551, 22.721], [7.669, 3.917, 20.701], [4.155, 2.876, 24.537], [4.155, 1.436, 23.012], [5.823, 5.199, 20.441], [7.656, 8.125, 24.538], [2.404, 5.277, 22.528], [2.405, 9.273, 24.112], [0.706, 1.149, 20.888], [4.242, 9.354, 20.2], [0.654, 6.687, 23.01], [5.906, 9.273, 24.113], [0.654, 1.437, 23.011], [2.405, 7.803, 22.72], [4.155, 10.567, 24.487], [9.239, 9.144, 18.483], [2.629, 8.82, 18.498], [2.336, 10.217, 20.276], [0.897, 5.734, 16.423], [7.654, 1.437, 23.012], [4.154, 6.688, 23.01], [6.026, 10.194, 20.484], [6.032, 3.757, 18.875], [4.244, 3.996, 17.008], [3.844, 1.288, 20.753], [9.854, 3.793, 14.856], [0.69, 6.356, 20.782], [0.606, 5.115, 12.925], [9.652, 1.033, 13.418], [7.553, 2.206, 17.527], [6.193, 8.724, 14.102], [1.444, 0.999, 14.677], [3.962, 0.665, 17.949], [0.59, 3.031, 17.22], [0.808, 2.601, 14.113], [5.848, 6.647, 15.888], [4.485, 8.818, 16.152], [7.343, 10.519, 12.552], [10.247, 10.469, 17.372], [0.782, 7.387, 18.304], [9.305, 6.966, 14.873], [0.782, 6.116, 11.315], [1.235, 0.538, 18.462], [7.634, 2.452, 19.38], [0.641, 3.904, 20.618], [10.59, 5.826, 14.679], [4.317, 9.393, 17.952], [0.43, 9.596, 13.899]]}, "run_times": ["melt and quench of 2 cells with the learned potential PET-MAD, 64 runs (170 atoms): 2,543 to 5,488 s each on 4 vCPUs (AMD EPYC, Intel Xeon).", "r²SCAN relaxation, 128 runs (170 atoms): 110 to 845 s each on 16 vCPUs (AMD EPYC, Intel Xeon).", "HSE06 single point, 4 runs (170 atoms): 463 to 545 s each on 16 vCPUs (AMD EPYC)."]}